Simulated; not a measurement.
{"formula": "V4AuSiC2", "space_group": "P-6m2", "property": "electric field gradients and quadrupole couplings", "method": {"name": "r²SCAN", "program": "dft", "known_error": "These runs use's own PAW data, which differ from the ground state's."}, "notes": ["The gradients are for atoms at rest. Vzz is the tensor's principal value of largest size. A coupling is the size of eQVzz/h, for the isotope's tabulated quadrupole moment Q (Stone, IAEA, INDC(NDS)-0833, 2021). A site's number counts its element's sites in the structure's order.", "Spin–orbit coupling is left out, which can move the gradients at and beside Au. In our tests it moved some heavy elements' by next to nothing, and Bi's in Bi₂Se₃ by over half."], "caution": "Some of these results are doubtful; see the notes after them.", "structure": {"cell": {"a": 2.946, "c": 12.585}, "sites": [["V", "2g", 0, 0, 0.3493], ["V", "2h", "1/3", "2/3", 0.1781], ["Au", "1a", 0, 0, 0], ["Si", "1d", "1/3", "2/3", 0.5], ["C", "2i", "2/3", "1/3", 0.2607]], "relaxed_in": "r²SCAN", "starting_structure": "a calculated one from the Open Quantum Materials Database"}, "values": {"sites": {"V1": {"Vzz_1e21_V_per_m2": 0.18, "asymmetry": 0.0, "isotope": "51V", "quadrupole_coupling_size_MHz": 0.23, "highest_NQR_line_MHz": 0.049}, "V2": {"Vzz_1e21_V_per_m2": 2.51, "asymmetry": 0.0, "isotope": "51V", "quadrupole_coupling_size_MHz": 3.15, "highest_NQR_line_MHz": 0.675}, "Au": {"Vzz_1e21_V_per_m2": -20.3, "asymmetry": 0.0, "Vzz_axis": "along c", "isotope": "197Au", "quadrupole_coupling_size_MHz": 269, "highest_NQR_line_MHz": 134}, "Si": {"Vzz_1e21_V_per_m2": -7.34, "asymmetry": 0.0}, "C": {"Vzz_1e21_V_per_m2": 0.04, "asymmetry": 0.0}}}, "ground_state": {"method": "r²SCAN", "program": "dft", "energy_above_hull_meV_per_atom": 83, "magnetic_order": "none"}, "notes_on_the_results": {"notes": ["By Löwdin's projections in the DFT code, Au's d orbitals hold 9.61 electrons, and dxy + dx²−y² − (dxz + dyz)/2 − dz² is +0.06, with z along the axis of Vzz. These counts move charge from anions to cations, so they compare only between sites with like neighbours, and to about 0.03 electron. A positive imbalance makes Vzz more positive, but uneven p orbitals, which aren't counted, often outweigh it.", "The gradient at Au is less sure than the known error says. Those of linear gold(I) were 11 to 38% too small, and those of square-planar gold(III) up to 1.9 mm/s off, most of all where the measured one is near zero.", "At V1, V2, Si and C, a coarser mesh of k-points may change the gradient by up to a quarter, or by 0.04 × 10²¹ V/m² where it is small."]}, "run_times": {"this_property": ["r²SCAN single point with electric field gradients (8 atoms, 5,488 k-points): 84 s on 4 vCPUs (Intel Xeon).", "r²SCAN single point with electric field gradients on a coarser k-mesh as a check (8 atoms, 2,420 k-points): 44 s on 4 vCPUs (Intel Xeon).", "r²SCAN single point (8 atoms, 1,156 k-points): 15 s on 4 vCPUs (AMD EPYC).", "Together these used 9.5 vCPU-minutes."]}}